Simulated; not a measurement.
{"formula": "Ce3AlN", "space_group": "Pm-3m", "property": "surface energy and work function", "of": {"face": "(1 1 0)", "terminations": ["CeAlN, with 2 Ce at 1.74 Å beneath it as cut", "2 Ce, with CeAlN at 1.74 Å beneath it as cut"]}, "method": {"name": "r²SCAN on a slab", "program": "dft", "known_error": "In our r²SCAN tests on four faces of Fe and Ni, work functions were 0.25 to 1.0 eV too low, and Fe's mean surface energy matched measurement; other magnets' are untested."}, "notes": ["Its f electrons can settle in other orbitals than the crystal's, which isn't checked directly. In our tests that moved a metal's surface energy by about 0.1 J/m², and made an oxide's far too high.", "The surface stress is rough: in our test on one face of a metal, it went from 0.8 to 1.9 N/m with the mesh and the thickness.", "The moments are sizes, for each element's outermost atoms, however deep those lie. Each is within a sphere whose radius is about 0.4 of its atom's shortest bond, so a change in that bond at the face changes the value by that alone.", "The cut breaks 17.6 Ce–Al (3.47 Å), 17.6 Ce–Ce (3.47 Å) and 5.9 Ce–N (2.46 Å) bonds per nm², for the two new faces together.", "The slab's two sides differ, so its energy and stress are their means, and any pair of numbers is in the order of the terminations.", "The slab is bare and stoichiometric. A learned potential (PET-OMat) chose its cut and starting positions, from which r²SCAN relaxed it, with its middle held. A reconstruction may have been missed, and no other thickness was tried.", "The remaining notes are on the crystal's structure and ground state.", "r²SCAN leaves the 4f electron of trivalent Ce at the Fermi level, which can make an insulator a metal. A partly filled 4f shell has several states in r²SCAN, and a calculation can end in one that is up to 0.1 eV per atom above the lowest.", "r²SCAN can give a metal moments that are too large, or that the real one lacks, and can choose the wrong order."], "caution": "Some of these results are doubtful; see the notes after them.", "structure": {"cell": {"a": 4.912}, "sites": [["Ce", "3c", 0, 0.5, 0.5], ["Al", "1a", 0, 0, 0], ["N", "1b", 0.5, 0.5, 0.5]], "relaxed_in": "r²SCAN", "starting_structure": "a calculated one from the Materials Project", "slab": {"atoms": 15, "thickness_A": 10.4, "surface_cell": {"a": 4.91, "b": 6.95, "gamma": 90.0}}}, "values": {"mean_surface_energy_J_per_m2": 1.27, "work_function_eV": [2.61, 2.8], "mean_tensile_surface_stress_averaged_over_directions_N_per_m": 1.3, "outer_atoms_move_out_from_slab_middle_A": [{"Al": -0.35, "Ce": 0.3, "N": -0.16}, {"Ce": -0.08}], "moment_within_spheres_of_topmost_atoms_μB": [{"Ce": 1.02}, {"Ce": 1.05}], "their_moment_within_spheres_in_the_crystal_μB": [{"Ce": 0.77}, {"Ce": 0.77}]}, "ground_state": {"method": "r²SCAN", "program": "dft", "energy_above_hull_meV_per_atom": 0, "magnetic_order": "ferromagnetic", "kind_of_order_is_decided_in_this_method": false}, "notes_on_the_results": {"notes": ["Those differ slightly, which adds to the error of any difference between the runs, and can by itself fail a check.", "The final run lies 0.03 J/m² below the end of the relaxation, so it may be in another state of its spins or orbitals, in which the atoms weren't relaxed.", "The slab was started in the crystal's magnetic order, and no other was tried, but the spins of some Ce atoms near a face turned over.", "The final run leaves forces of up to 0.16 eV/Å, so the moves are rough.", "Another cut of this face, which the learned potential puts about as low or lower, wasn't calculated to the end or failed a check.", "The remaining notes are on the crystal's structure and ground state.", "The magnetic order is undecided, since the lowest states are too close to rank with confidence."]}, "run_times": {"this_property": ["The learned potential PET-OMat, first guess at the structure, which DFT may not use (5 atoms): 12 s on 4 vCPUs (Intel Xeon).", "The learned potential PET-OMat, screening and relaxations of candidate slabs, 3 runs (at most 96 atoms): from 44 s (1 face) to 1.7 min (7 faces) on 16 vCPUs (AMD EPYC), summing to 3.1 min.", "r²SCAN relaxation in a fixed cell, 4 runs (spin-polarised, cell with vacuum): from 2.3 min (15 atoms, 64 k-points, 4 steps) to 41 min (15 atoms, 48 k-points, 5 steps) on 16 vCPUs (AMD EPYC), summing to 92 min.", "r²SCAN relaxation in a fixed cell (40 atoms, 18 k-points, spin-polarised, cell with vacuum, 7 steps): 3.9 h on 32 vCPUs (AMD EPYC).", "r²SCAN single point, 3 runs (spin-polarised, cell with vacuum): from 3.2 min (15 atoms, 121 k-points) to 20 min (15 atoms, 88 k-points) on 16 vCPUs (AMD EPYC), summing to 40 min.", "r²SCAN single point, 2 runs (spin-polarised, cell with vacuum): 61 min (30 atoms, 48 k-points) and 1.9 h (40 atoms, 40 k-points) on 32 vCPUs (Intel Xeon).", "r²SCAN single point, 3 runs (5 atoms, spin-polarised): from 37 s (1,694 k-points) to 2.0 min (1,472 k-points) on 4 vCPUs (AMD EPYC), summing to 4.2 min.", "r²SCAN single point, 2 runs (10 atoms, spin-polarised): 58 s (912 k-points) and 1.7 min (920 k-points) on 16 vCPUs (AMD EPYC).", "r²SCAN relaxation in a fixed cell, with its SCF unconverged, 2 runs (spin-polarised, cell with vacuum): 11 min (15 atoms, 48 k-points) and 17 min (40 atoms, 18 k-points) on 16 vCPUs (AMD EPYC).", "r²SCAN single point, with its SCF unconverged, 2 runs (spin-polarised, cell with vacuum): 11 min (30 atoms, 48 k-points) and 40 min (40 atoms, 40 k-points) on 16 vCPUs (AMD EPYC).", "r²SCAN single point, stopped by an error (20 atoms, 64 k-points, spin-polarised, cell with vacuum): 16 min on 16 vCPUs (AMD EPYC).", "Together these used 279 vCPU-hours.", "These runs were for 5 cuts of its faces together."]}}